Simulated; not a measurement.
{"formula": "MgTi3N4", "space_group": "Cmmm", "property": "surface energy and work function", "of": {"face": "(0 1 0)", "terminations": ["MgTiN2, with Ti2N2 at 2.12 Å beneath it as cut", "Ti2N2, with MgTiN2 at 2.12 Å beneath it as cut"]}, "method": {"name": "r²SCAN on a slab", "program": "dft", "known_error": "In our r²SCAN tests, work functions were 0.2 eV too low on average and up to 0.7 (37 faces of 16 crystals), and five elements' mean surface energies within 21% of measurement; compounds' are untested."}, "notes": ["The surface stress is rough: in our test on one face of a metal, it went from 0.8 to 1.9 N/m with the mesh and the thickness.", "The slab's two sides differ, so its energy and stress are their means, and any pair of numbers is in the order of the terminations.", "The slab is bare and stoichiometric. A learned potential (PET-OMat) chose its cut and starting positions, from which r²SCAN relaxed it, with its middle held. A reconstruction may have been missed, and no other thickness was tried."], "values": {"mean_surface_energy_J_per_m2": 1.37, "work_function_eV": [2.69, 2.9], "mean_tensile_surface_stress_averaged_over_directions_N_per_m": 3.6, "outer_atoms_move_out_from_slab_middle_A": [{"Mg": 0.08, "Ti": -0.13, "N": -0.01}, {"N": 0.04, "Ti": -0.13}]}, "structure": {"cell": {"a": 6.01, "b": 8.48, "c": 2.995}, "sites": [["Mg", "2a", 0, 0, 0], ["Ti", "2b", 0.5, 0, 0], ["Ti", "4f", 0.25, 0.25, 0.5], ["N", "4h", 0.2583, 0, 0.5], ["N", "4i", 0, 0.2521, 0]], "relaxed_in": "r²SCAN", "starting_structure": "a calculated one from the Alexandria database", "slab": {"atoms": 24, "thickness_A": 12.7, "surface_cell": {"a": 3.0, "b": 6.01, "gamma": 90.0}}}, "ground_state": {"method": "r²SCAN", "program": "dft", "energy_above_hull_meV_per_atom": 0, "magnetic_order": "none"}, "notes_on_the_results": {"notes": ["The cut breaks 22.2 Ti–Ti (3.00 Å), 16.7 Ti–N (2.10 to 2.12 Å) and 5.6 Mg–N (2.14 Å) bonds per nm², for the two new faces together."]}, "run_times": {"this_property": ["The learned potential PET-OMat, first guess at the structure, which DFT may not use (8 atoms): 9 s on 4 vCPUs (AMD EPYC).", "The learned potential PET-OMat, screening and relaxations of candidate slabs, 3 runs (at most 112 atoms): from 34 s (1 face) to 1.7 min (13 faces) on 16 vCPUs, summing to 3.0 min.", "r²SCAN relaxation in a fixed cell, 2 runs (cell with vacuum): 28 s (24 atoms, 78 k-points, 5 steps) and 66 s (48 atoms, 49 k-points, 6 steps) on 16 vCPUs (AMD EPYC).", "r²SCAN relaxation in a fixed cell (40 atoms, 49 k-points, cell with vacuum, 6 steps): 4 s on one H100 GPU.", "r²SCAN single point, 3 runs: from 23 s (16 atoms, 1,400 k-points) to 75 s (48 atoms, 100 k-points, cell with vacuum) on 16 vCPUs (AMD EPYC), summing to 2.0 min.", "r²SCAN single point, 3 runs: from 37 s (8 atoms, 2,736 k-points) to 82 s (40 atoms, 100 k-points, cell with vacuum) on 4 vCPUs, summing to 2.9 min.", "Together these used 2.0 vCPU-hours and 4 s of an H100.", "These runs were for 3 cuts of its faces together."]}}